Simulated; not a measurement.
{"formula": "FeVO4", "space_group": "Cmcm", "property": "quasiparticle band gap", "method": {"name": "G₀W₀ from r²SCAN, without phonons or spin–orbit coupling, but for the values that name the coupling", "program": "VASP 6.6.1", "known_error": "In our tests on 16 magnetic insulators of 3d metals, G₀W₀ from r²SCAN missed the measured gap, mostly an optical one, by 0.35 eV on average and by 1.1 at worst, and was usually too narrow."}, "notes": ["The d orbitals of Fe are filled as in the ground state, but neither r²SCAN nor G₀W₀ has a U.", "Whether the gap is direct is judged in the zone of the magnetic cell, which is twice as large as the crystal's primitive cell and folds its bands.", "Excitations within a partly filled d shell can absorb light far below this gap.", "VASP gives the quasiparticle levels, in the ground state's magnetic order, and our own scripts extrapolate them in k-points and basis and interpolate them between k-points.", "The remaining notes are on the crystal's structure and ground state.", "r²SCAN+U can choose the wrong magnetic order, or give one to a crystal that really has none."], "caution": "Some of these results are doubtful; see the notes after them.", "structure": {"cell": {"a": 5.606, "b": 8.255, "c": 6.191}, "sites": [["Fe", "4a", 0, 0, 0], ["V", "4c", 0, 0.3573, 0.25], ["O", "8f", 0, 0.2382, 0.0341], ["O", "8g", 0.2363, 0.977, 0.25]], "relaxed_in": "r²SCAN+U (U = 2.5 eV on Fe and 1 eV on V)", "starting_structure": "a measured one from the Crystallography Open Database"}, "values": {"band_gap_eV": 2.99, "gap_type": "indirect, but nearly direct", "least_direct_gap_eV": 3.02, "numerical_error_eV": 0.19, "band_gap_with_spin_orbit_eV": 2.98, "band_gap_in_r²SCAN_eV": 1.72, "quasiparticle_weight_at_valence_top": 0.7, "quasiparticle_weight_at_conduction_bottom": 0.64}, "measured": ["Measured on FeVO4 (phase I, P-1): band gap 2.1 eV.", "Measured on FeVO4 (P-1): optical gap 2.1 eV."], "ground_state": {"method": "r²SCAN+U", "program": "our DFT code", "energy_above_hull_meV_per_atom": 4, "band_gap_eV": 2.42, "magnetic_order": "antiferromagnetic"}, "notes_on_the_results": {"notes": ["Other k-points, in another valley or along a flat band, lie so near an edge in energy that whether the gap is direct is too close to tell.", "By their charge within the atoms' spheres, at the nearest k-points that were calculated, the states at the top are 64% O p and 19% Fe d, and those at the bottom 76% Fe d and 13% V d. In these runs r²SCAN's own gap is 1.72 eV, and these two states lie 1.76 eV apart in it. The electrons' permittivity ε∞, in the RPA on r²SCAN's orbitals, is 5.6 on the finest mesh. The quasiparticles' weights Z are 0.70 at the top and 0.64 at the bottom.", "Convergence: meshes of 2 and 8 k-points, with the screening and the empty bands cut off at 100 eV, put the two edge states 3.20 eV apart. Extrapolating the mesh changes that by +0.01 eV, and extrapolating the basis by −0.22 eV. These steps are numerical, and only their sum is G₀W₀'s gap. The basis's effect was found on a coarse mesh, in the chemical cell with parallel spins, with cutoffs of up to 380 eV, and carried to these states by a fit on their orbitals. The gap's numerical error is about ±0.19 eV, mostly from the basis.", "With spin–orbit coupling and the spins along c, the gap is 2.98 eV. The shifts are those of like states in PBEsol+U, at the edges' k-points and others near them in energy. They are found in a fixed potential, so any reordering of the d orbitals is left out. Self-consistent r²SCAN+U was tried first, but didn't finish, or didn't reach this state or find its like levels."]}, "run_times": {"this_property": ["VASP, G₀W₀@r²SCAN quasiparticle energies with ground states in r²SCAN+U and r²SCAN, 2 runs (100 eV screening cutoff, spin-polarised): 4.2 min (12 atoms, 4 k-points, 384 bands) and 8.7 min (24 atoms, 2 k-points, 752 bands) on 16 vCPUs (AMD EPYC).", "VASP, G₀W₀@r²SCAN quasiparticle energies with ground states in r²SCAN+U and r²SCAN, 3 runs (spin-polarised): from 16 min (12 atoms, 4 k-points, 1,408 bands, 260 eV screening cutoff) to 49 min (12 atoms, 4 k-points, 2,464 bands, 380 eV screening cutoff) on 32 vCPUs, summing to 92 min.", "VASP, r²SCAN+U band energies with and without spin–orbit coupling, including ground states in r²SCAN+U and r²SCAN, with its SCF unconverged (24 atoms, 2 k-points, spin-polarised): 48 min on 16 vCPUs (AMD EPYC).", "VASP, PBEsol+U band energies with and without spin–orbit coupling, including ground states in r²SCAN+U, r²SCAN and PBEsol+U (24 atoms, 2 k-points, spin-polarised): 12 min on 16 vCPUs (AMD EPYC).", "Together these used 68 vCPU-hours."]}}